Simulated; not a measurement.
{"formula": "UNi2", "space_group": "P6_3/mmc", "property": "electric field gradients and quadrupole couplings", "method": {"name": "r²SCAN", "program": "our DFT code", "known_error": "In our tests on 74 crystals, none a known magnet or with a U, 83 quadrupole couplings lay typically 10% from the measured ones, but small ones can be far off, and in four salts with nearly degenerate d orbitals Fe's Mössbauer splittings were mostly 1.6 to 3 times too large."}, "notes": ["The gradients are for atoms at rest. Vzz is the tensor's principal value of largest size. A coupling is the size of eQVzz/h, for the isotope's tabulated quadrupole moment Q (Stone, IAEA, INDC(NDS)-0833, 2021). A site's number counts its element's sites in the structure's order.", "Spin–orbit coupling is left out, which can move the gradients at and beside U. In our tests it moved some heavy elements' by next to nothing, and Bi's in Bi₂Se₃ by over half.", "The remaining notes are on the crystal's structure and ground state.", "A partly filled 5f shell has several states in r²SCAN, and a calculation can end in one that is up to 0.1 eV per atom above the lowest, with another gap and another ranking of the magnetic orders. In our tests, r²SCAN's volumes for metals with moments on uranium ran from 4% too small to 7% too large.", "DFT can miss strong correlation in the 5f bands of uranium, so the real states at the Fermi level may be quite different.", "r²SCAN can give a metal moments that are too large, or that the real one lacks, and can choose the wrong order."], "caution": "Some of these results are doubtful; see the notes after them.", "values": {"sites": {"U": {"Vzz_1e21_V_per_m2": null}, "Ni1": {"Vzz_1e21_V_per_m2": -5.41, "asymmetry": 0.09, "Vzz_axis": "along c", "isotope": "61Ni", "quadrupole_coupling_size_MHz": 21.2, "highest_NQR_line_MHz": 10.6}, "Ni2": {"Vzz_1e21_V_per_m2": 4.3, "asymmetry": 0.2, "Vzz_axis": "at right angles to c", "isotope": "61Ni", "quadrupole_coupling_size_MHz": 16.9, "highest_NQR_line_MHz": 8.48}}}, "structure": {"cell": {"a": 4.897, "c": 8.248}, "sites": [["U", "4f", "1/3", "2/3", 0.0569], ["Ni", "2a", 0, 0, 0], ["Ni", "6h", 0.8354, 0.6708, 0.25]], "relaxed_in": "r²SCAN", "starting_structure": "a measured one from the Crystallography Open Database"}, "ground_state": {"method": "r²SCAN", "program": "our DFT code", "energy_above_hull_meV_per_atom": 30, "magnetic_order": "antiferromagnetic", "kind_of_order_is_decided_in_this_method": false}, "notes_on_the_results": {"notes": ["In 10²¹ V/m², Vzz comes out as −14.7 (asymmetry 0.47) at U. That isn't given as a value, since the f shell may be partly filled, and this calculation can't be relied on for which of its orbitals are filled.", "By Löwdin's projections, Ni1's d orbitals hold 8.76 electrons, and dxy + dx²−y² − (dxz + dyz)/2 − dz² is −0.03, with z along the axis of Vzz; Ni2's d orbitals hold 8.75 electrons, and dxy + dx²−y² − (dxz + dyz)/2 − dz² is +0.02, with z along the axis of Vzz. These counts move charge from anions to cations, so they compare only between sites with like neighbours, and to about 0.03 electron. A positive imbalance makes Vzz more positive, but uneven p orbitals, which aren't counted, often outweigh it.", "The gradient at Ni1 and Ni2 is less sure than the known error says. In our repeats of gradients over 0.3 × 10²¹ V/m² that passed our other checks, our DFT code's and VASP's sizes differed by over a quarter at 17 of 48 sites of Ni and 12 of 44 of Ir, against 4% of all others.", "The gradients are those of the magnetic state, whose order, uneven filling of the orbitals or slight distortion can give a site a gradient or an asymmetry that the structure's symmetry forbids. Where it makes a site's atoms differ, the largest is given. Vzz runs from +3.83 to +4.30 at Ni2. An NQR line leaves out the hyperfine field of that order, which would split it.", "The remaining notes are on the crystal's structure and ground state.", "The ground state's moments on uranium are the spins alone, without the orbital moments that spin–orbit coupling brings. The real moments on uranium, and their order, may be quite different, and in many such metals they vanish.", "The magnetic order is undecided, since the lowest states are too close to rank with confidence.", "In its magnetic order, a distortion strains the crystal by up to 0.5% and shifts atoms by up to 0.03 Å, which is averaged out in the structure that is given."]}, "run_times": {"this_property": ["Our DFT code, r²SCAN single point with electric field gradients, 2 runs (48 atoms, spin-polarised): 8.9 min (96 k-points) and 10 min (150 k-points) on 16 vCPUs (AMD EPYC).", "Our DFT code, r²SCAN single point (48 atoms, 216 k-points, spin-polarised): 46 min on 16 vCPUs (AMD EPYC).", "Together these used 17 vCPU-hours."]}}